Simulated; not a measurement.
{"formula": "La6Zn2Al", "space_group": "Immm", "property": "optical response and colour of a metal", "method": {"name": "r²SCAN", "program": "dft", "known_error": "In our tests on 21 metals, its reflectance near 633 nm missed the measured one by 4 percentage points in the median, but by 19 to 28 in copper, TiN and AuAl₂, and in an earlier test by 38 in VN."}, "notes": ["The spectrum is that of independent particles, without local fields or spin–orbit coupling. The free electrons' damping isn't calculated, but taken as 0.1 eV. The transitions between bands are smeared by 0.1 eV, and their lifetimes, which would smooth peaks and dips, are left out.", "A reflectance is a flat surface's at normal incidence, and the colour is that of its mirror reflection in daylight. They and ε are means over polarisations. The film is free-standing and has that mean ε, and the sunlight is AM1.5G. The sphere is far smaller than the wavelength, and a value for a range is a mean over photon energy.", "r²SCAN misplaces the f levels of La, so the transitions from or to them are unreliable.", "The lowest plasmon is taken as the first energy at which ε₁ rises through zero with an ε₂ under 2, or under 5 if that zero is sharp. The strongest peak of energy loss can lie far higher. Over 8 eV ε₁ often grazes zero, so the plasmon can be many eV wide, and another zero could have counted. Its energy hasn't been tested against measurement."], "structure": {"cell": {"a": 10.217, "b": 10.368, "c": 10.516}, "sites": [["La", "8l", 0, 0.3008, 0.2445], ["La", "8m", 0.2224, 0, 0.1798], ["La", "8n", 0.268, 0.3188, 0], ["Zn", "4g", 0, 0.1307, 0], ["Zn", "4i", 0, 0, 0.378], ["Al", "2b", 0, 0.5, 0.5], ["Al", "2d", 0.5, 0, 0.5]], "relaxed_in": "r²SCAN", "starting_structure": "a calculated one from the Alexandria database"}, "values": {"unscreened_plasma_energy_of_free_electrons_eV": 1.83, "polarisation_of_plasmon_and_onset": "none, as they are those of the mean ε", "lowest_plasmon_eV": 11.16, "interband_onset_eV": null, "reflectance_percent": {"450 nm": 64, "550 nm": 67, "633 nm": 67, "650 nm": 67}, "permittivity_at_633_nm": {"ε1": -12, "ε2": 22}, "interband_ε2": {"0.5 eV": 94, "0.75 eV": 67, "1 eV": 49, "1.25 eV": 39, "1.5 eV": 32, "2 eV": 21, "3 eV": 7.8, "5 eV": 4.6}, "plasmonic_quality_−ε1/ε2_at_633_nm": 0.55, "colour_CIELAB": {"L*": 85, "a*": -1, "b*": 3, "C*": 3}, "sunlight_absorbed_by_an_opaque_piece_percent": 33, "daylight_through_a_10_nm_film_percent": 24, "width_of_hyperbolic_range_eV": 0.0, "absorption_of_a_small_sphere_in_water_um2_per_um3": {"400 to 700 nm": 19, "700 to 1350 nm": 4.0}, "mean_interband_ε2_from_800_to_2500_nm": 53}, "ground_state": {"method": "r²SCAN", "program": "dft", "energy_above_hull_meV_per_atom": 67, "magnetic_order": "none"}, "notes_on_the_results": {"notes": ["The free electrons' plasma energy is 1.83 eV (1.8 along a, 1.9 along b and 1.8 along c). With the transitions between bands, the lowest plasmon lies at 11.16 eV, where the mean ε₁ rises through zero and ε₂, with the free electrons' part, is 0.48.", "The mean ε₂ of the transitions between bands is already over 1 at 0.3 eV, the lowest energy that is looked at, so no onset is given. A clear window, in which it stays under 1 just above the plasmon, is looked for only where the plasmon lies under 5 eV.", "The absorption of a small sphere of it in water has no strong, clear peak between 0.5 and 5 eV, but rises to 110 μm² per μm³ by 5 eV. The sphere's plasmon needs ε₁ near −3.5 and a small ε₂.", "From 0.45 eV to 0.65 eV, ε₁ is negative for one polarisation and positive for another, and that is the widest of several such stretches. But to count as hyperbolic it has to be larger in size than ε₂ in both, and no such range is 0.05 eV wide. Within that stretch it comes nearest at 0.56 eV, where ε is 4.7 + 85i along a, −11 + 103i along b and −4.3 + 80i along c."]}, "run_times": {"this_property": ["r²SCAN single point with independent-particle optics (18 atoms, 108 k-points, 388 bands, k·p interpolation between the k-points): 2.3 min on 16 vCPUs (AMD EPYC)."]}}